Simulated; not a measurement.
{"formula": "C18H15CrNO3", "space_group": "P-1", "property": "point defect", "of": {"defect": "F on O's site", "site": ["O", "2i", 0.4058, 0.0954, 0.0324]}, "method": {"name": "HSE06 supercell at one k-point, with the atoms held where r²SCAN+rVV10 left them after a search in PBEsol, and corrected for its size", "program": "VASP 6.6.1, with our DFT code for the band gap and the permittivities, and pydefect 0.10.1 for the correction"}, "notes": ["Only the nearest neighbours are listed, so longer bonds may be left out.", "In such a compound of Cr, HSE06's gap may be too wide as well as too narrow, and the levels' depths err with it.", "The remaining notes are on the crystal's structure and ground state.", "In a crystal of molecules, the gap in r²SCAN+rVV10 was typically 35 to 45% narrower than by G₀W₀ in our tests."], "caution": "Some of these results are doubtful; see the notes after them.", "values": {"host_band_gap_eV": 3.98, "stable_charges": [1, 0, -1], "transition_levels": [{"charges": "+1/0", "above_valence_band_eV": 1.61, "below_conduction_band_eV": 2.37}, {"charges": "0/-1", "above_valence_band_eV": 3.71, "below_conduction_band_eV": 0.27}]}, "structure": {"cell": {"a": 7.853, "b": 10.054, "c": 10.762, "alpha": 92.39, "beta": 110.73, "gamma": 107.06}, "sites": [["N", "2i", 0.0404, 0.3791, 0.2054], ["H", "2i", 0.0699, 0.9368, 0.4097], ["H", "2i", 0.0721, 0.1541, 1.0163], ["H", "2i", 0.1019, 0.6754, 0.0205], ["H", "2i", 0.0969, 0.0255, 0.8231], ["H", "2i", 0.117, 0.8557, 0.6132], ["H", "2i", 0.1569, 0.3247, 0.576], ["H", "2i", 0.1826, 0.8096, 0.8476], ["H", "2i", 0.2481, 0.7647, 0.449], ["H", "2i", 0.2201, 0.5085, 0.0619], ["H", "2i", 0.2597, 0.559, 0.7944], ["H", "2i", 0.2844, 0.3914, 0.8501], ["H", "2i", 0.35, 0.5381, 0.519], ["H", "2i", 0.4333, 0.6547, 0.3543], ["H", "2i", 0.4261, 0.6616, 0.1187], ["H", "2i", 0.4201, 0.3746, 0.2122], ["Cr", "2i", 0.292, 0.9383, 0.2351], ["C", "2i", 0.0058, 0.1729, 0.9147], ["C", "2i", 0.0201, 0.1004, 0.8066], ["C", "2i", 0.0285, 0.7603, 0.6321], ["C", "2i", 0.0636, 0.7353, 0.7633], ["C", "2i", 0.0733, 0.8768, 0.3253], ["C", "2i", 0.0955, 0.7295, 0.1069], ["C", "2i", 0.1221, 0.3393, 0.4718], ["C", "2i", 0.1744, 0.7801, 0.3476], ["C", "2i", 0.1859, 0.4744, 0.3056], ["C", "2i", 0.1878, 0.7059, 0.238], ["C", "2i", 0.2308, 0.4587, 0.4404], ["C", "2i", 0.3004, 0.6036, 0.2661], ["C", "2i", 0.359, 0.0306, 0.1084], ["C", "2i", 0.3459, 0.4902, 0.82], ["C", "2i", 0.3534, 0.5651, 0.1482], ["C", "2i", 0.3786, 0.1107, 0.3365], ["C", "2i", 0.468, 0.075, 0.6944], ["C", "2i", 0.4789, 0.4748, 0.1829], ["O", "2i", 0.3164, 0.0875, 0.6493], ["O", "2i", 0.4058, 0.0954, 0.0324], ["O", "2i", 0.434, 0.2221, 0.4]], "relaxed_in": "r²SCAN+rVV10", "starting_structure": "a measured one from the Crystallography Open Database"}, "ground_state": {"method": "r²SCAN+rVV10", "program": "our DFT code", "energy_above_hull_meV_per_atom": 273, "magnetic_order": "none"}, "notes_on_the_results": {"notes": ["Charges from +1 to −1 were calculated, in a supercell of 152 atoms whose images lie 10.8 Å apart. There, at one mean-value k-point, away from Γ, VASP relaxed twelve defect structures with PBEsol, and then, with r²SCAN+rVV10, the best at each charge that the defect held. A relaxation stops, often at its first step in the second functional, once it is predicted to gain under 4 meV more in the first or 8 meV in the second, and that gain is counted. One that runs out of steps may have up to 50 meV left. The size correction (after Kumagai and Oba) uses a static permittivity of 3.2 to 3.6 by axis. Of three sites it is on the one that is lowest at a charge of +1, by 0.09 and 0.16 eV in PBEsol. Its other charges were started only there, and on another site its levels may differ.", "VASP then ran HSE06 on three of the defect's structures and on the perfect cell, with the atoms held. Those are the states that were stable in r²SCAN or might become so, and the hybrid hasn't tested any other charge. The valence-band top is the perfect cell's highest level, moved by r²SCAN's step from its k-point to the true top, and the gap of 4.0 eV is HSE06's by our DFT code.", "As the Fermi level rises through the gap, the defect's charge goes from +1 to 0, then −1. (+1/0) lies 1.61 eV above the valence-band top and 2.37 eV below the conduction-band bottom. (0/−1) lies 3.71 eV above the valence-band top and 0.27 eV below the conduction-band bottom.", "Counting from the valence-band top, the study from r²SCAN+rVV10's energies, in the same gap, has (+1/0) at 1.44 eV; (0/−1) at 3.51 eV.", "At a charge of +1, it has 1 C at 1.27 Å, where O had 1 C at 1.16 Å, and lies 0.3 Å off the site. At a charge of 0, with one unpaired electron and 81% of the atoms' spin on one Cr and one C, it has 1 C at 1.34 Å, where O had 1 C at 1.16 Å, and lies 0.6 Å off the site. At a charge of −1, it has 1 C at 1.42 Å, where O had 1 C at 1.16 Å, and lies 0.6 Å off the site.", "At a charge of 0, HSE06 leaves a force of 1.2 eV/Å, net of any in the perfect cell, on an atom, so that state might gain up to some tenths of an eV by relaxing.", "The remaining notes are on the crystal's structure and ground state.", "Its volume ends 5% smaller than in the measured structure from which it began. The calculation leaves out thermal and zero-point expansion."], "on_the_method": {"known_error": "Twenty donors' levels were 0.13 eV from measured ones on average, but the eight deeper than 0.1 eV were 0.3 off and the worst 1.2."}}, "run_times": {"this_property": ["Our DFT code, r²SCAN single point, 2 runs (76 atoms): 13 s (18 k-points) and 30 s (60 k-points) on 16 vCPUs (Intel Xeon).", "Our DFT code, r²SCAN single point with band energies, 3 runs (76 atoms): from 33 s (18 k-points, bands at 30 k-points) to 82 s (18 k-points, bands at 96 k-points) on 16 vCPUs (Intel Xeon), summing to 2.5 min.", "Our DFT code, HSE06 single point with band energies (76 atoms, 12 k-points, bands at 2 k-points): 4.7 min on 32 vCPUs (Intel Xeon).", "Our DFT code, r²SCAN DFPT Γ-point phonons, permittivity and Born charges with their ground state (76 atoms, 18 k-points, further k-points of its own for the field's response): 5.8 min on 16 vCPUs (Intel Xeon).", "pydefect, finite-size charge corrections, 13 runs: 2 to 3 s each on 4 vCPUs, summing to 32 s.", "Its runs, timed or not, include those on the perfect crystal, and the semilocal search for the defect's structures."]}}